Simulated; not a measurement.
{"title": "The residual resistivity of CuAl (space group C2/m) with Cu on sites of Al, 12.0 for each 100 of all its sites, which is 24% of its Al sites", "composition, at.%": {"Al": 38.0, "Cu": 62.0}, "the perfect crystal": "CuAl (space group C2/m), C2/m (12)", "series": ["The residual resistivity of CuAl (space group C2/m) with Cu on sites of Al", "The residual resistivity of CuAl (space group C2/m) with defects, about 12 for each 100 of all the crystal's sites", "The residual resistivity of aluminides with the other element on sites of Al, about 12 for each 100 of all the crystal's sites"], "method": "The Kubo–Greenwood formula, summed by our own script on the levels and velocities of plane-wave PAW DFT in VASP 6.6.1, in r²SCAN, PBEsol and LDA, all on structures that PBEsol relaxed at 400 eV on 2×2×2 k-points. Each method has one self-consistent run on each cell, on 8 other inequivalent k-points, at 400 eV, with a Gaussian smearing of 0.1 eV and the PBE PAW datasets Al and Cu. The runs have no spin, and no moments were tried. A periodic cell conducts perfectly by itself, so each one's conductivity, as a mean over directions, was summed with an added scattering rate η of 0.1 to 0.5 eV (a Lorentzian's half width), and fitted to 1/(ρ + aη) + cη. The result is the cells' mean ρ, and the extrapolation is our own. The atoms are at rest, so it leaves out phonons, as well as grain boundaries, surfaces, spin–orbit coupling and localisation beyond the cell.", "structures found by": "Three supercells of different shapes each had 100 Al and 100 Cu sites. In each, 24 random Al atoms were replaced by Cu. Each cell was shaken and relaxed on the learned potential PET-MAD, and PBEsol then relaxed its atoms and its cell. The disorder is frozen in, and wasn't annealed. We didn't calculate whether the crystal would hold so much, or would hold it in this form, so a real film may instead have other defects, clusters or a second phase.", "our tests": "We compared about 680 of our results with about 3 defects for each 100 sites, in PBEsol, with the dilute limit by another method and program, which they needn't match exactly. In hosts with ample carriers, about 530 defects with no spin gave a median of 0.99 times that limit, with four fifths between 0.78 and 1.22 times, and all between 0.3 and 2.5. Another 70 weak scatterers, whose limit is under 5 µΩ·cm, gave 0.8 to 2.3 times, and 34 that were run with spin 0.2 to 1.9. In semimetals and other hosts with few carriers, 46 gave 0.1 to 3.3 times. That leaves out the cases that we call unresolved and ten whose guests lay in another place, and no larger amount was compared. The functionals share these errors, so their spread is no bound on them.", "lab check": "This method narrowly passed its lab check on crystals. r²SCAN (or PBEsol, for three with moments) was off by a factor of 1.32 on average, where our limit for passing is 1.35, against the measured residual resistivities of 21 crystals with 2 to 26% of vacancies or solutes. It gave 0.6 to 1.3 times the measured value, but 3.5 times for one nitride whose perfect crystal is unstable. It put in the right order all ten pairs that differ only in amount, and whose measured values differ by over 20%. None had interstitials or exchanged atoms, and none was of NiAl, TiN, Ru, Mo, Rh or Ir.", "doubts": ["Some of these results are doubtful; see the notes after them."], "results": {"r²SCAN": {"the residual resistivity, in µΩ·cm": 22.9, "the same from each cell alone, µΩ·cm": [19.0, 25.1, 24.7], "the same from η of 0.2 to 0.6 eV, µΩ·cm": 24.8, "the same for the perfect crystal, which should give zero, µΩ·cm": 1.0, "states at the Fermi level, per eV and atom": 0.25, "the perfect crystal's states there": 0.17}, "PBEsol": {"the residual resistivity, in µΩ·cm": 21.4, "the same from each cell alone, µΩ·cm": [18.0, 23.7, 22.4], "the same from η of 0.2 to 0.6 eV, µΩ·cm": 23.2, "the same for the perfect crystal, which should give zero, µΩ·cm": 1.1, "states at the Fermi level, per eV and atom": 0.26, "the perfect crystal's states there": 0.19}, "LDA": {"the residual resistivity, in µΩ·cm": 21.3, "the same from each cell alone, µΩ·cm": [18.1, 23.8, 22.0], "the same from η of 0.2 to 0.6 eV, µΩ·cm": 23.1, "the same for the perfect crystal, which should give zero, µΩ·cm": 1.1, "states at the Fermi level, per eV and atom": 0.26, "the perfect crystal's states there": 0.19}}, "the methods' range, as % of their mean": 7, "the resistivity over the number of defects for each 100 of all the sites, µΩ·cm": {"r²SCAN": 1.9, "PBEsol": 1.8, "LDA": 1.8}, "each element's rough share of the states at the Fermi level within the atoms' spheres, in r²SCAN, %": {"Al": 17, "Cu": 83}, "the relaxed cells, in PBEsol": {"density, g/cm³": 6.25, "the perfect crystal's density, g/cm³": 5.52, "swelling over the perfect crystal with as many sites, % by volume (unsure by 0.5 points or more)": -3.2, "the largest principal strain of any cell against the perfect crystal, at equal volumes, % (unsure by up to 2 points)": 3.1, "rms move of the atoms from their sites, Å": 0.14, "shortest and typical distance from an atom of the first element to the nearest of the second, Å": {"Al–Al": [2.69, 2.84], "Al–Cu": [2.34, 2.43], "Cu–Cu": [2.35, 2.47]}}, "the first cell": {"vectors, Å": [[-1.692, 6.081, 10.843], [3.849, 12.234, -5.418], [-14.049, 2.028, -5.624]], "atoms, Å": [["Al", -3.93, 16.26, 2.8], ["Al", -4.18, 12.17, -2.7], ["Al", -7.96, 11.92, -3.06], ["Al", -7.36, 12.2, -0.15], ["Al", -0.67, 12.24, -5.3], ["Al", -7.94, 12.18, 2.71], ["Al", -11.82, 12.39, 2.3], ["Al", -3.89, 11.93, 2.91], ["Al", -9.41, 6.11, -5.67], ["Al", -4.52, 12.2, 0.07], ["Al", -1.81, 14.17, 2.62], ["Al", -5.83, 14.27, 2.37], ["Al", 1.91, 14.11, 2.82], ["Al", -3.53, 8.16, -5.57], ["Al", -3.99, 8.13, -2.79], ["Al", -7.97, 8.43, -3.09], ["Al", -0.13, 7.84, -2.46], ["Al", -7.37, 8.14, -0.17], ["Al", -2.4, 14.22, 5.45], ["Al", -7.95, 8.16, 2.73], ["Al", -11.78, 8.12, 2.34], ["Al", -3.88, 8.32, 2.91], ["Al", -11.09, 8.12, 5.24], ["Al", -4.55, 8.14, 0.02], ["Al", 1.85, 10.19, -2.65], ["Al", -1.84, 10.24, -2.82], ["Al", -8.22, 11.94, -8.03], ["Al", -10.49, 18.3, -0.1], ["Al", -12.09, 12.11, -2.71], ["Al", -5.15, 10.16, 5.16], ["Al", 1.3, 10.16, 0.12], ["Al", -3.89, 4.14, -2.87], ["Al", -7.93, 4.07, -3.03], ["Al", -1.88, 10.4, 8.29], ["Al", -9.86, 14.26, -2.95], ["Al", -6.15, 14.38, -2.63], ["Al", 0.7, 12.21, 5.4], ["Al", -6.66, 14.26, -5.49], ["Al", -9.91, 14.56, 2.84], ["Al", -10.5, 14.23, -0.1], ["Al", -7.79, 4.04, 2.55], ["Al", -3.92, 4.2, 2.88], ["Al", -7.27, 16.28, -0.15], ["Al", -4.66, 4.08, -0.05], ["Al", -5.82, 6.17, 2.39], ["Al", -12.02, 8.41, -2.69], ["Al", -5.24, 6.08, 5.31], ["Al", -12.71, 8.14, -5.67], ["Al", -1.91, 18.32, 2.67], ["Al", -5.86, 18.21, 2.35], ["Al", -1.81, 6.08, 8.32], ["Al", -3.54, 12.22, -5.55], ["Al", -2.37, 6.1, 5.29], ["Al", -13.25, 10.17, -0.37], ["Al", -6.72, 10.18, -5.5], ["Al", -13.83, 10.17, 2.5], ["Al", -3.62, 8.14, 7.97], ["Al", -9.98, 10.21, 2.72], ["Al", 1.78, 14.21, -2.63], ["Al", -1.92, 14.12, -2.98], ["Al", -12.06, 4.1, -2.67], ["Al", -1.28, 14.23, -0.15], ["Al", -12.74, 4.07, -5.55], ["Al", -9.97, 6.15, -2.88], ["Al", 0.08, 4.21, 2.44], ["Al", -6.12, 6.14, -2.67], ["Al", -13.34, 6.08, -0.29], ["Al", -9.91, 18.25, -2.93], ["Al", 0.15, 16.29, 2.47], ["Al", -9.96, 5.92, 2.79], ["Al", 0.74, 16.28, 5.39], ["Al", -10.49, 6.1, -0.08], ["Al", -6.18, 14.25, -8.25], ["Al", -10.08, 14.2, -8.53], ["Al", -6.12, 2.03, -2.67], ["Al", -9.51, 14.25, -5.69], ["Cu", -7.83, 16.28, 2.56], ["Cu", -10.08, 10.18, -8.5], ["Cu", -9.45, 10.18, -5.63], ["Cu", -4.53, 16.27, -0.13], ["Cu", -11.9, 16.27, -0.22], ["Cu", -9.66, 16.27, 1.01], ["Cu", -4.31, 10.2, -6.74], ["Cu", -11.9, 10.18, -6.92], ["Cu", -2.1, 16.26, 1.21], ["Cu", -0.12, 12.23, -2.56], ["Cu", -8.08, 12.25, -5.55], ["Cu", -5.89, 12.23, -4.31], ["Cu", -2.22, 12.2, -1.25], ["Cu", -9.78, 12.23, -1.48], ["Cu", 1.7, 12.21, -4.14], ["Cu", -11.91, 12.22, -0.19], ["Cu", -9.71, 12.17, 1.07], ["Cu", -6.0, 12.23, 4.09], ["Cu", -11.9, 6.09, -6.9], ["Cu", -2.13, 12.21, 1.23], ["Cu", 1.46, 14.25, 0.02], ["Cu", -5.94, 14.21, -0.12], ["Cu", -3.72, 14.28, 1.14], ["Cu", -0.07, 14.27, 4.22], ["Cu", -7.61, 14.26, 4.02], ["Cu", -10.24, 16.28, -4.35], ["Cu", -8.07, 8.13, -5.56], ["Cu", -5.87, 8.13, -4.31], ["Cu", -2.21, 8.17, -1.21], ["Cu", -9.75, 8.13, -1.43], ["Cu", 0.0, 14.24, 6.75], ["Cu", -11.91, 8.1, -0.18], ["Cu", -9.71, 8.16, 1.09], ["Cu", -6.01, 8.09, 4.12], ["Cu", -13.6, 8.11, 3.96], ["Cu", -2.12, 8.12, 1.27], ["Cu", -1.39, 10.18, -0.05], ["Cu", -2.1, 10.2, -5.46], ["Cu", 0.1, 10.14, -4.24], ["Cu", -10.31, 12.19, -6.79], ["Cu", -3.8, 10.16, -1.36], ["Cu", -8.11, 18.32, 1.15], ["Cu", -1.77, 10.17, 2.58], ["Cu", -5.79, 10.15, 2.45], ["Cu", -5.95, 10.17, -0.1], ["Cu", -3.69, 10.15, 1.13], ["Cu", -0.1, 10.18, 4.23], ["Cu", -7.59, 10.16, 4.06], ["Cu", -10.22, 12.2, -4.29], ["Cu", -7.37, 4.06, -0.07], ["Cu", -2.43, 10.15, 5.36], ["Cu", -9.75, 10.15, 5.27], ["Cu", -7.53, 10.16, 6.55], ["Cu", -2.22, 4.03, -1.2], ["Cu", -9.78, 4.07, -1.44], ["Cu", -0.03, 10.13, 6.7], ["Cu", 0.17, 12.13, 2.53], ["Cu", 0.03, 12.22, -0.02], ["Cu", -11.8, 14.21, -4.4], ["Cu", -8.17, 14.24, -1.3], ["Cu", -1.67, 12.19, 4.08], ["Cu", -4.26, 14.21, -4.19], ["Cu", -13.8, 14.21, 2.48], ["Cu", -2.01, 6.13, -2.9], ["Cu", -1.41, 6.1, -0.09], ["Cu", -3.8, 12.21, 5.41], ["Cu", -1.6, 12.17, 6.57], ["Cu", -10.3, 8.16, -6.79], ["Cu", -3.82, 6.11, -1.33], ["Cu", -8.11, 14.21, 1.2], ["Cu", -7.93, 16.27, -3.02], ["Cu", -8.07, 16.3, -5.57], ["Cu", -9.68, 4.05, 1.07], ["Cu", -2.16, 16.26, -1.3], ["Cu", -9.78, 16.27, -1.48], ["Cu", -2.15, 4.06, 1.26], ["Cu", -1.83, 6.1, 2.62], ["Cu", -5.98, 6.13, -0.11], ["Cu", -3.73, 6.1, 1.17], ["Cu", -0.05, 6.1, 4.17], ["Cu", -7.63, 6.07, 4.03], ["Cu", -10.23, 8.14, -4.31], ["Cu", -9.77, 6.09, 5.28], ["Cu", -7.59, 6.06, 6.55], ["Cu", -0.05, 18.33, 4.17], ["Cu", -5.92, 12.22, -6.83], ["Cu", -14.06, 8.12, 1.08], ["Cu", -10.01, 10.17, -2.87], ["Cu", 0.17, 8.19, 2.52], ["Cu", -6.08, 10.17, -2.64], ["Cu", -0.01, 8.13, 0.02], ["Cu", -11.79, 10.18, -4.47], ["Cu", -8.2, 10.18, -1.27], ["Cu", -1.66, 8.15, 4.07], ["Cu", -4.24, 10.18, -4.2], ["Cu", -1.4, 2.02, 0.01], ["Cu", -10.52, 10.16, -0.18], ["Cu", -3.8, 8.09, 5.42], ["Cu", -1.61, 8.13, 6.59], ["Cu", -12.01, 10.14, 4.04], ["Cu", -3.85, 2.05, -1.37], ["Cu", -8.08, 10.16, 1.21], ["Cu", -2.13, 14.24, -5.51], ["Cu", -3.74, 2.1, 1.12], ["Cu", -10.29, 16.28, -6.87], ["Cu", -3.79, 14.24, -1.39], ["Cu", -10.23, 4.07, -4.29], ["Cu", -8.34, 12.19, 5.31], ["Cu", -0.02, 4.07, -0.04], ["Cu", -11.85, 6.12, -4.37], ["Cu", -8.16, 6.06, -1.33], ["Cu", -1.65, 4.04, 4.1], ["Cu", -4.28, 6.11, -4.26], ["Cu", -3.8, 4.07, 5.38], ["Cu", -1.62, 4.06, 6.64], ["Cu", -8.15, 18.33, -1.35], ["Cu", -1.67, 16.28, 4.08], ["Cu", -8.12, 6.13, 1.21], ["Cu", -8.34, 8.12, 5.35], ["Cu", 2.15, 18.29, 5.43], ["Cu", -11.85, 2.05, -4.36], ["Cu", -4.31, 14.28, -6.75], ["Cu", 2.18, 12.2, -1.26], ["Cu", -5.94, 8.14, 6.64]]}, "notes_on_the_results": {"doubts": ["A cell changed its shape by 3%, which a film's surroundings might not allow."]}, "run_times": ["relaxations with the learned potential PET-MAD, and not DFT, 4 runs (200 atoms): 27 to 1,395 s each on 4 vCPUs (AMD EPYC, Intel Xeon).", "PBEsol relaxation, in VASP, 6 runs (200 atoms): 1,139 to 7,350 s each on 32 vCPUs (AMD EPYC, Intel Xeon).", "r²SCAN single point with optical matrix elements, in VASP, 6 runs (200 atoms): 2,414 to 4,768 s each on 32 vCPUs (AMD EPYC, Intel Xeon).", "PBEsol single point with optical matrix elements, in VASP, 6 runs (200 atoms): 1,475 to 2,736 s each on 32 vCPUs (AMD EPYC, Intel Xeon).", "LDA single point with optical matrix elements, in VASP, 6 runs (200 atoms): 1,729 to 2,464 s each on 32 vCPUs (AMD EPYC)."]}